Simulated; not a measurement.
{"title": "B(C₂H₅)₃(g) + H* → B(C₂H₅)₂* + C₂H₆(g), at a surface N atom on H-covered GaN(000-1)", "sort": "exchange with a surface group", "process": "epitaxy on GaN from the vapour, or its doping, pretreatment or contamination", "equation": "B(C₂H₅)₃(g) + H* → B(C₂H₅)₂* + C₂H₆(g)", "surface": "H-covered GaN(000-1): the face that ends in N. Three top atoms in four bear H. The site is a surface N atom. In the equation, * marks a group on the surface.", "molecules": ["triethylborane"], "series": [{"series": "exchange with a surface group, as the reaction changes (crystal: GaN; face: (000-1); cover of the other sites: H; at a surface N atom, with one top atom in four uncovered)", "what_changes": "the reaction", "here": "B(C₂H₅)₃(g) + H* → B(C₂H₅)₂* + C₂H₆(g)"}, {"series": "exchange with a surface group, as the face changes (reaction: B(C₂H₅)₃(g) + H* → B(C₂H₅)₂* + C₂H₆(g); crystal: GaN; cover of the other sites: H)", "what_changes": "the face", "here": "(000-1), at a surface N atom, with one top atom in four uncovered"}, {"series": "exchange with a surface group, as the crystal changes (reaction: B(C₂H₅)₃(g) + H* → B(C₂H₅)₂* + C₂H₆(g); face: (000-1); cover of the other sites: H; at a surface N atom, with one top atom in four uncovered)", "what_changes": "the crystal", "here": "GaN"}], "method": {"slab": "The slab has 8 atomic layers, and was built at the bulk's r²SCAN+rVV10 lattice constants. Its lowest two layers are held, as is the underside's ending of H on three dangling bonds in four and NH₃ on the fourth. The top's reconstruction and cover were chosen, and weren't tested against others. For this record DFT relaxed all but the 45 held atoms of the slab's 126 (Ga₄₈N₅₁H₂₇), in a periodic cell of 11.01 by 11.01 Å at 120° (1.05 nm²) that is 30 Å high.", "dft": "Plane-wave PAW DFT in our DFT code, with a cutoff of 510 eV (around which the plane waves fade out), a 2×2 mesh of k-points shifted from Γ by 0.5 and 0.5 of a step, Gaussian smearing of 0.02 eV and a dipole correction. Each gas is one molecule in a box, at the same cutoff. Structures were converged on r²SCAN+rVV10's own forces, to 0.03 eV/Å unless a doubt says otherwise, by our optimiser, in which a learned potential only chooses the next point. Each energy is then a single point with a search for lower electronic states, magnetic ones included. The values in HSE06-D3(BJ), rev-vdW-DF2, RPBE and ωB97M-V are such single points on r²SCAN+rVV10's structures, and not those methods' own minima or saddles. RPBE has no dispersion term, so can put a state that dispersion binds, as it does a large adsorbed molecule, far too high. The values on a finer k-mesh are single points on the same structures. VASP 6.6.1 repeated r²SCAN+rVV10's single points, with its own PAW datasets and a cutoff of 600 eV.", "search": "Paths were searched with the potential PET-MAD (PET-MAD-S 1.6, learned from r²SCAN without spin), with D3(BJ) added. From 3 choices of reacting atoms it relaxed 112 poses with the bonds half made, tried to climb from 18 of them to saddles, and drove the bonds from 10 other starts, and found 8 paths, repeats included. A first search, which drew the gas to the group's own site, gave a higher path. This one drew it to the bare atoms beside that site. 6 of the lowest paths were then tried in DFT. The record gives one that runs downhill from the gas if there is one, and otherwise the lowest, preferring those without side reactions. Each saddle has a negative curvature in DFT, and was followed down on both sides. A lower path, or another reaction altogether, may exist. Any barrier between the gas and the path's start wasn't searched for in DFT.", "zero_point_terms": "They are harmonic, from the vibrations of 15 atoms at and around the reacting bonds, with all the others held. Each is for r²SCAN+rVV10's own states, and needn't suit a method whose value is between others. None is given for a value whose free molecule isn't wholly among those atoms. ", "warnings": "The optimiser's points go through the program's interface for dynamics, which can warn of a trajectory's energy whenever the search jumps to an unrelated structure. A real change of electronic state at a given structure shows against its single point, and is then listed as a doubt."}, "known_errors": ["This sort of step hasn't been checked against measurements. Where 17 of our saddles' energies from the gas were set against experiments, mostly for small molecules on silicon and metals, r²SCAN+rVV10 was off by 0.38 eV on average (70% of their mean size), and too low in 16. On the same structures the error was 0.30 eV (55%) in rev-vdW-DF2, 0.28 eV (51%) in RPBE.", "In 94 random steps of this kind, a second search with two to four times the tries found a path more than 0.1 eV lower, or one with no barrier, in 6, where barriers averaged 1.0 eV. Six slower ones hadn't ended, and neither search can find a mechanism that wasn't among its routes.", "On our structures, mostly of non-metals, VASP's single points repeated 133 of r²SCAN+rVV10's barriers to 0.008 eV on average (1% of their mean size), and 159 reaction energies to 0.012 eV (1%). A finer k-mesh moved such values by under 0.01 eV on average (under 1%), and by 0.17 eV at most.", "Energies are electronic ones, extrapolated to no smearing, with no zero-point, thermal or entropy terms and no spin–orbit coupling. They hold for this slab and coverage, and the slab's size wasn't varied for this case."], "reacting_bonds": {"site_and_mechanism": "the molecule's C atom bonds to the surface group's H atom, and the rest of the molecule stays on the surface", "bonds_to_form": ["C128–H125"], "bonds_to_break": ["B127–C128", "N5–H125"], "pairs_that_the_search_drew_together": ["B127–N10"]}, "outcome": "One saddle was found on the path.", "values": [{"quantity": "barrier", "definition": "The energy of the saddle less that of the adsorbed complex. The path itself starts 0.05 eV above the latter, and no barrier between those two was calculated.", "eV": {"r²SCAN+rVV10": 1.6, "HSE06-D3(BJ)": 1.68, "rev-vdW-DF2": 1.53, "RPBE": 1.45, "ωB97M-V": 1.81, "r²SCAN+rVV10 on a finer k-mesh": 1.6, "r²SCAN+rVV10 in VASP": 1.59}, "agreement": "The slab's 4 methods with dispersion span 0.28 eV, or 18% of r²SCAN+rVV10's value.", "zero_point_term_to_add_eV": {"r²SCAN+rVV10": -0.17}}, {"quantity": "saddle's energy from the gas", "definition": "The energy of the saddle less that of the reactants apart. It's negative where the saddle lies below the gas's level.", "eV": {"r²SCAN+rVV10": 0.53, "HSE06-D3(BJ)": 0.42, "rev-vdW-DF2": 0.59, "RPBE": 2.15, "ωB97M-V": 0.6, "r²SCAN+rVV10 on a finer k-mesh": 0.53, "r²SCAN+rVV10 in VASP": 0.52}, "agreement": "The slab's 4 methods with dispersion agree on the sign, and span 0.18 eV, or 34% of r²SCAN+rVV10's value. RPBE, without dispersion, has the same sign as r²SCAN+rVV10."}, {"quantity": "reverse barrier", "definition": "The energy of the saddle less that of the path's end.", "eV": {"r²SCAN+rVV10": 1.58, "HSE06-D3(BJ)": 1.63, "rev-vdW-DF2": 1.55, "RPBE": 1.97, "ωB97M-V": 1.76, "r²SCAN+rVV10 on a finer k-mesh": 1.58, "r²SCAN+rVV10 in VASP": 1.59}, "agreement": "The slab's 4 methods with dispersion span 0.21 eV, or 13% of r²SCAN+rVV10's value.", "zero_point_term_to_add_eV": {"r²SCAN+rVV10": -0.15}}, {"quantity": "largest rise", "definition": "Each method's own largest rise from one state to a later one, between the reactants and the products, among the states that it calculated. In r²SCAN+rVV10 it's from the adsorbed complex to the saddle.", "eV": {"r²SCAN+rVV10": 1.6, "HSE06-D3(BJ)": 1.68, "rev-vdW-DF2": 1.53, "RPBE": 2.15, "ωB97M-V": 1.81, "r²SCAN+rVV10 on a finer k-mesh": 1.6, "r²SCAN+rVV10 in VASP": 1.59}, "agreement": "The slab's 4 methods with dispersion span 0.28 eV, or 18% of r²SCAN+rVV10's value.", "zero_point_term_to_add_eV": {"r²SCAN+rVV10": -0.17}}, {"quantity": "adsorption energy", "definition": "The energy of the adsorbed complex less that of the reactants apart. It's negative where the gas binds, before it reacts. Only places near the reacting sites were searched.", "eV": {"r²SCAN+rVV10": -1.08, "HSE06-D3(BJ)": -1.26, "rev-vdW-DF2": -0.94, "RPBE": 0.7, "ωB97M-V": -1.22, "r²SCAN+rVV10 on a finer k-mesh": -1.08, "r²SCAN+rVV10 in VASP": -1.07}, "agreement": "The slab's 4 methods with dispersion agree on the sign, and span 0.32 eV, or 30% of r²SCAN+rVV10's value. RPBE, without dispersion, has the opposite sign to r²SCAN+rVV10."}, {"quantity": "reaction energy", "definition": "The energy of the products apart less that of the reactants apart. It's negative where the step releases energy. The surface after was relaxed from this path's end, and may not be in its lowest form.", "eV": {"r²SCAN+rVV10": -0.73, "HSE06-D3(BJ)": -0.82, "rev-vdW-DF2": -0.67, "RPBE": 0.05, "ωB97M-V": -0.8, "r²SCAN+rVV10 on a finer k-mesh": -0.73, "r²SCAN+rVV10 in VASP": -0.74}, "agreement": "The slab's 4 methods with dispersion agree on the sign, and span 0.15 eV, or 21% of r²SCAN+rVV10's value. RPBE, without dispersion, has the opposite sign to r²SCAN+rVV10."}, {"quantity": "reaction energy to the lowest product found", "definition": "The same equation's energy, to the lowest product of a separate search over sites and conformers, which a learned potential proposed and DFT relaxed. The only path that was found to it lay higher. This case's series take this value. Its route or site, before it relaxed: the product of the first search's path. In it N5 is bonded to B127, Ga18, Ga15 and Ga19; B127 is bonded to N5, C142 and C135.", "eV": {"r²SCAN+rVV10": -0.96, "HSE06-D3(BJ)": -1.07, "rev-vdW-DF2": -0.89, "RPBE": -0.11, "ωB97M-V": -1.05, "r²SCAN+rVV10 on a finer k-mesh": -0.96, "r²SCAN+rVV10 in VASP": -0.96}, "agreement": "The slab's 4 methods with dispersion agree on the sign, and span 0.18 eV, or 19% of r²SCAN+rVV10's value. RPBE, without dispersion, has the same sign as r²SCAN+rVV10."}, {"quantity": "reaction energy before anything leaves", "definition": "The energy of the path's end less that of the reactants apart.", "eV": {"r²SCAN+rVV10": -1.06, "HSE06-D3(BJ)": -1.2, "rev-vdW-DF2": -0.96, "RPBE": 0.18, "ωB97M-V": -1.17, "r²SCAN+rVV10 on a finer k-mesh": -1.06, "r²SCAN+rVV10 in VASP": -1.07}, "agreement": "The slab's 4 methods with dispersion agree on the sign, and span 0.24 eV, or 23% of r²SCAN+rVV10's value. RPBE, without dispersion, has the opposite sign to r²SCAN+rVV10."}, {"quantity": "desorption energy of what leaves", "definition": "The energy of the products apart less that of the path's end. It includes the surface's relaxation afterwards, and no barrier to it was searched for.", "eV": {"r²SCAN+rVV10": 0.33, "HSE06-D3(BJ)": 0.39, "rev-vdW-DF2": 0.3, "RPBE": -0.13, "ωB97M-V": 0.36, "r²SCAN+rVV10 on a finer k-mesh": 0.33, "r²SCAN+rVV10 in VASP": 0.33}, "agreement": "The slab's 4 methods with dispersion agree on the sign, and span 0.09 eV, or 27% of r²SCAN+rVV10's value. RPBE, without dispersion, has the opposite sign to r²SCAN+rVV10."}], "rate_constants": {"about": "log₁₀ of rates in s⁻¹ over one saddle at one site, by harmonic transition-state theory. Each takes its method's energies, and r²SCAN+rVV10's quantum vibrations of the atoms that the zero-point terms cover, with those under 50 cm⁻¹ raised to that. The spread is that of the methods with dispersion. It isn't the whole error, since tunnelling, other paths, anharmonic motion and the other atoms' entropy are left out. None is given where a barrier is too low for the theory, or from a molecule that the method binds by under 3kT. They haven't been checked against measurements, and aren't rates of growth or etching.", "tables": [{"of": "From the adsorbed complex over the saddle. The molecule can desorb instead, so this doesn't rank gases by how readily they react. ", "rates": [{"celsius": 700, "log10_per_second": {"r²SCAN+rVV10": 5.8, "HSE06-D3(BJ)": 5.4, "rev-vdW-DF2": 6.2, "RPBE": null, "ωB97M-V": 4.7}, "spread_in_decades": 1.5}, {"celsius": 900, "log10_per_second": {"r²SCAN+rVV10": 7.1, "HSE06-D3(BJ)": 6.8, "rev-vdW-DF2": 7.4, "RPBE": null, "ωB97M-V": 6.2}, "spread_in_decades": 1.2}, {"celsius": 1100, "log10_per_second": {"r²SCAN+rVV10": 8.0, "HSE06-D3(BJ)": 7.8, "rev-vdW-DF2": 8.3, "RPBE": null, "ωB97M-V": 7.3}, "spread_in_decades": 1.0}]}, {"of": "Backwards from the path's end over the saddle. The molecule can desorb instead, so this doesn't rank gases by how readily they react.", "rates": [{"celsius": 700, "log10_per_second": {"r²SCAN+rVV10": 5.0, "HSE06-D3(BJ)": 4.8, "rev-vdW-DF2": 5.2, "RPBE": null, "ωB97M-V": 4.1}, "spread_in_decades": 1.1}, {"celsius": 900, "log10_per_second": {"r²SCAN+rVV10": 6.3, "HSE06-D3(BJ)": 6.2, "rev-vdW-DF2": null, "RPBE": null, "ωB97M-V": 5.6}}, {"celsius": 1100, "log10_per_second": {"r²SCAN+rVV10": null, "HSE06-D3(BJ)": 7.1, "rev-vdW-DF2": null, "RPBE": null, "ωB97M-V": 6.6}}]}]}, "states": {"about": "All of these are r²SCAN+rVV10's, unless a key names another method. An atom's number is its place in the cell, and a bonded neighbour is any atom within about 1.3 times the sum of the covalent radii, which at a saddle can be a mere contact. Energies count from the surface before the step, with any arriving gas far away. An imaginary wavenumber is from DFT's curvature along a direction that the optimiser's model gave, so its size is a lower limit. Stiff vibrations are the harmonic ones above 1300 cm⁻¹, of the atoms around the reacting bonds alone. A slab's gap and edges are those of the whole thin slab at its k-points, surface states and underside included, so they aren't the material's own. Those points omit Γ, so they can overstate even the slab's gap, and serve only to compare states. Where a molecule has no bound empty level, its LUMO is a state of its box. The dipole is the whole cell's, and is positive where its positive end is on top.", "in_order": [{"state": "the surface before the step", "is": "a minimum", "lengths_Å": {"N5–H125": 1.02}, "stiff_vibrations_per_cm": [3452], "bonded_neighbours_Å": {"N5": "H125 1.02, Ga18 1.94, Ga15 1.96, Ga19 1.96", "N10": "Ga19 1.87, Ga24 1.87, Ga22 1.87", "H125": "N5 1.02"}, "bader_charges_e": {"N5": -1.47, "N10": -1.65, "H125": 0.35}, "gap_eV": {"r²SCAN+rVV10": 3.11, "HSE06-D3(BJ)": 3.84}, "band_edges_from_the_vacuum_eV": {"r²SCAN+rVV10": {"highest_filled": -4.45, "lowest_empty": -1.34}, "HSE06-D3(BJ)": {"highest_filled": -4.94, "lowest_empty": -1.1}}, "dipole_e_Å": 0.14}, {"state": "the arriving gas", "is": "a molecule of BC₆H₁₅", "lengths_Å": {"B127–C128": 1.57}, "stiff_vibrations_per_cm": [1472, 3009, 3046], "bonded_neighbours_Å": {"B127": "C142 1.57, C135 1.57, C128 1.57", "C128": "H133 1.09, H134 1.10, C129 1.54, B127 1.57"}, "bader_charges_e": {"B127": 2.05, "C128": -0.62}, "homo_lumo_gap_eV": {"r²SCAN+rVV10": 5.88, "HSE06-D3(BJ)": 6.75}}, {"state": "the adsorbed complex", "is": "a minimum off the path, the lowest that was found with the gas whole, which may lie at another site", "energy_eV": -1.08, "lengths_Å": {"B127–C128": 1.65, "B127–N1": 1.74, "B127–Ga23": 3.08}, "stiff_vibrations_per_cm": [1487, 2929, 2975, 3467], "bonded_neighbours_Å": {"N1": "B127 1.74, Ga23 1.95, Ga13 1.95, Ga15 1.95", "Ga23": "N12 1.94, N1 1.95, N9 1.95, N35 1.96", "B127": "C128 1.65, C135 1.65, C142 1.66, N1 1.74", "C128": "H133 1.10, H134 1.10, C129 1.54, B127 1.65"}, "bader_charges_e": {"N1": -1.69, "Ga23": 1.67, "B127": 1.99, "C128": -0.47, "sum over the atoms from the gas": -0.09}, "gap_eV": {"r²SCAN+rVV10": 3.21, "HSE06-D3(BJ)": 4.08}, "dipole_e_Å": -0.4, "other_bonds_since_the_reactants": "N1–B127 formed"}, {"state": "the path's start", "is": "a minimum", "energy_eV": -1.03, "lengths_Å": {"C128–H125": 2.37, "B127–C128": 1.66, "N5–H125": 1.02, "B127–N10": 1.74}}, {"state": "the saddle", "is": "a saddle", "energy_eV": 0.53, "lengths_Å": {"C128–H125": 1.44, "B127–C128": 2.48, "N5–H125": 1.26, "B127–N10": 1.54}, "angles_deg": {"B127–C128–H125": 78, "N5–H125–C128": 166}, "imaginary_wavenumber_per_cm": 1196, "stiff_vibrations_per_cm": [1350, 1488, 1549, 2938, 3165], "bonded_neighbours_Å": {"N5": "H125 1.26, Ga19 1.89, Ga18 1.89, Ga15 1.92", "N10": "B127 1.54, Ga22 1.97, Ga24 1.98, Ga19 1.99", "H125": "N5 1.26", "B127": "N10 1.54, C135 1.61, C142 1.62", "C128": "H133 1.08, H134 1.10, C129 1.53"}, "bader_charges_e": {"N5": -1.59, "N10": -1.84, "H125": 0.4, "B127": 2.01, "C128": -0.31}, "gap_eV": {"r²SCAN+rVV10": 2.52, "HSE06-D3(BJ)": 3.28}, "dipole_e_Å": -0.28}, {"state": "the path's end", "is": "a minimum", "energy_eV": -1.06, "lengths_Å": {"C128–H125": 1.09, "B127–C128": 5.14, "N5–H125": 2.73, "B127–N10": 1.46}, "stiff_vibrations_per_cm": [1410, 1494, 1508, 3014, 3076, 3081], "bonded_neighbours_Å": {"N5": "Ga19 1.85, Ga18 1.87, Ga15 1.89", "N10": "B127 1.46, Ga22 1.97, Ga24 1.98, Ga19 2.05", "H125": "C128 1.09", "B127": "N10 1.46, C135 1.59, C142 1.60", "C128": "H134 1.09, H133 1.09, H125 1.09, C129 1.52"}, "bader_charges_e": {"N5": -1.63, "N10": -1.9, "H125": 0.02, "B127": 2.11, "C128": 0.04}, "gap_eV": {"r²SCAN+rVV10": 3.03, "HSE06-D3(BJ)": 3.84}, "dipole_e_Å": 0.01}, {"state": "the surface after the step", "is": "a minimum", "lengths_Å": {"B127–N10": 1.46}, "bonded_neighbours_Å": {"N5": "Ga19 1.85, Ga18 1.87, Ga15 1.89", "N10": "B127 1.46, Ga22 1.97, Ga24 1.98, Ga19 2.06", "B127": "N10 1.46, C135 1.59, C142 1.60"}, "bader_charges_e": {"N5": -1.64, "N10": -1.9, "B127": 2.11}, "gap_eV": {"r²SCAN+rVV10": 3.01, "HSE06-D3(BJ)": 3.8}, "band_edges_from_the_vacuum_eV": {"r²SCAN+rVV10": {"highest_filled": -4.42, "lowest_empty": -1.41}, "HSE06-D3(BJ)": {"highest_filled": -4.92, "lowest_empty": -1.12}}, "dipole_e_Å": 0.05}, {"state": "the leaving gas", "is": "a molecule of C₂H₆", "lengths_Å": {"C128–H125": 1.09}, "stiff_vibrations_per_cm": [1406, 1503, 1503, 3033, 3092, 3094], "bonded_neighbours_Å": {"H125": "C128 1.09", "C128": "H125 1.09, H134 1.09, H133 1.09, C129 1.52"}, "bader_charges_e": {"H125": -0.02, "C128": 0.06}, "homo_lumo_gap_eV": {"r²SCAN+rVV10": 8.37, "HSE06-D3(BJ)": 8.77}}]}, "structures": {"about": "Positions in Å of the reacting groups and the atoms that hold them, with the vacuum along +z. The slab is periodic in its plane, so two bonded atoms may be printed a cell apart. The minima and saddles are r²SCAN+rVV10's.", "the path's start": "N5 1.83 3.16 16.58; N10 1.85 6.35 16.90; Ga15 0.95 1.51 16.03; Ga18 3.67 3.17 15.99; Ga19 0.95 4.81 16.10; Ga22 3.61 6.35 16.10; Ga24 0.94 7.89 16.10; H125 1.86 3.12 17.60; B127 1.85 6.31 18.65; C128 1.70 4.78 19.28; C129 2.92 3.89 19.55; H130 2.66 3.00 20.13; H131 3.44 3.54 18.66; H132 3.67 4.43 20.14; H133 1.28 4.97 20.27; H134 0.91 4.19 18.79; C135 0.53 7.14 19.18; C136 0.34 7.22 20.71; H137 -0.41 7.97 20.98; H138 0.00 6.27 21.12; H139 1.26 7.49 21.23; H140 0.54 8.17 18.80; H141 -0.39 6.68 18.78; C142 3.19 6.97 19.34; C143 3.32 8.48 19.58; H144 4.17 8.73 20.22; H145 3.45 9.06 18.66; H146 2.43 8.88 20.07; H147 3.20 6.53 20.35; H148 4.13 6.58 18.91", "the saddle": "N5 1.84 3.22 16.62; N10 1.84 6.31 16.85; Ga15 0.98 1.58 16.11; Ga18 3.63 3.17 16.01; Ga19 0.93 4.76 16.02; Ga22 3.65 6.33 16.07; Ga24 0.93 7.90 16.08; H125 1.81 3.68 17.80; B127 1.84 6.21 18.38; C128 1.69 3.88 19.22; C129 2.80 2.89 19.57; H130 2.73 2.51 20.60; H131 2.78 2.02 18.91; H132 3.79 3.36 19.48; H133 1.65 4.63 20.00; H134 0.71 3.38 19.27; C135 0.51 6.71 19.14; C136 0.33 6.49 20.65; H137 -0.41 7.18 21.06; H138 -0.01 5.48 20.86; H139 1.26 6.63 21.20; H140 0.52 7.80 18.97; H141 -0.40 6.36 18.64; C142 3.19 6.52 19.22; C143 3.30 7.98 19.70; H144 4.24 8.16 20.23; H145 3.25 8.70 18.88; H146 2.49 8.24 20.38; H147 3.21 5.89 20.11; H148 4.11 6.26 18.69", "the path's end": "N5 1.84 3.19 16.70; N10 1.86 6.36 16.80; Ga15 1.00 1.60 16.13; Ga18 3.59 3.17 16.05; Ga19 0.94 4.68 16.06; Ga22 3.68 6.34 16.04; Ga24 0.91 7.92 16.04; H125 2.73 2.06 19.02; B127 1.84 6.28 18.26; C128 2.85 1.54 19.98; C129 3.61 0.24 19.82; H130 3.67 -0.32 20.76; H131 3.12 -0.39 19.08; H132 4.65 0.41 19.50; H133 3.34 2.22 20.68; H134 1.84 1.36 20.36; C135 0.50 6.22 19.11; C136 0.40 4.90 19.90; H137 -0.56 4.80 20.40; H138 0.54 4.03 19.24; H139 1.18 4.83 20.66; H140 0.48 7.05 19.83; H141 -0.40 6.34 18.51; C142 3.15 6.20 19.17; C143 3.14 7.11 20.41; H144 4.06 7.03 20.98; H145 3.02 8.16 20.13; H146 2.31 6.87 21.08; H147 3.22 5.16 19.50; H148 4.08 6.38 18.62"}, "run_times": ["relaxations with the learned potential PET-MAD and D3(BJ) (126 atoms): 21 s on 8 vCPUs (Intel Xeon).", "search for the step's paths with the learned potential PET-MAD and D3(BJ), 2 runs (148 atoms): 1,886 to 4,024 s each on 16 vCPUs (AMD EPYC, Intel Xeon).", "r²SCAN+rVV10 relaxation in our DFT code, with the learned potential PET-MAD choosing the steps, 13 runs (126 to 148 atoms): 56 to 276 s each on 16 vCPUs (AMD EPYC, Intel Xeon).", "r²SCAN+rVV10 single point in our DFT code, with a search for lower electronic states, 19 runs (126 to 148 atoms): 108 to 557 s each on 16 vCPUs (AMD EPYC, Intel Xeon, Intel Xeon 6975P-C).", "r²SCAN+rVV10 relaxation of a molecule in our DFT code, with the learned potential PET-MAD choosing the steps, 3 runs (8 to 22 atoms): 26 to 72 s each on 8 vCPUs (AMD EPYC, Intel Xeon).", "r²SCAN+rVV10 single point of a molecule in our DFT code, with a search for lower electronic states, 6 runs (8 to 22 atoms): 24 to 63 s each on 8 vCPUs (AMD EPYC, Intel Xeon).", "r²SCAN+rVV10 search for saddles and their ends in our DFT code, with the learned potential PET-MAD choosing the steps, 2 runs (148 atoms): 2,208 to 4,354 s each on 16 vCPUs (AMD EPYC, Intel Xeon).", "rev-vdW-DF2 single point of a molecule in our DFT code, with a search for lower electronic states, 3 runs (8 to 22 atoms): 17 to 22 s each on 8 vCPUs (AMD EPYC, Intel Xeon).", "RPBE single point of a molecule in our DFT code, with a search for lower electronic states, 3 runs (8 to 22 atoms): 10 to 11 s each on 8 vCPUs (AMD EPYC, Intel Xeon).", "HSE06-D3(BJ) single point of a molecule in our DFT code, with a search for lower electronic states, 3 runs (8 to 22 atoms): 18 to 25 s each on 8 vCPUs (AMD EPYC, Intel Xeon).", "ωB97M-V single point of a molecule in our DFT code, with a search for lower electronic states, 3 runs (8 to 22 atoms): 44 to 162 s each on 8 vCPUs (AMD EPYC, Intel Xeon).", "rev-vdW-DF2 single point in our DFT code, with a search for lower electronic states, 2 runs (126 to 140 atoms): 94 to 191 s each on 16 vCPUs (AMD EPYC, AMD EPYC 9755).", "RPBE single point in our DFT code, with a search for lower electronic states, 2 runs (126 to 140 atoms): 74 to 155 s each on 16 vCPUs (AMD EPYC, Intel Xeon).", "HSE06-D3(BJ) single point in our DFT code, with a search for lower electronic states (126 atoms): 20 s on one H200.", "ωB97M-V single point in our DFT code, with a search for lower electronic states (126 atoms): 58 s on one H200.", "r²SCAN+rVV10 single point in our DFT code, with a search for lower electronic states, 2 runs (126 to 140 atoms): 392 to 416 s each on 32 vCPUs (AMD EPYC, Intel Xeon).", "rev-vdW-DF2 single points on 4 structures in our DFT code, with a search for lower electronic states, 2 runs (148 atoms): 744 to 773 s each on 16 vCPUs (Intel Xeon).", "RPBE single points on 4 structures in our DFT code, with a search for lower electronic states, 2 runs (148 atoms): 450 to 556 s each on 16 vCPUs (AMD EPYC, Intel Xeon).", "HSE06-D3(BJ) single points on 4 structures in our DFT code, with a search for lower electronic states (148 atoms): 121 s on one H100.", "ωB97M-V single points on 4 structures in our DFT code, with a search for lower electronic states (148 atoms): 258 s on one H100.", "r²SCAN+rVV10 single points on 4 structures in our DFT code, with a search for lower electronic states, 2 runs (148 atoms): 817 to 1,225 s each on 32 vCPUs (AMD EPYC, Intel Xeon).", "r²SCAN+rVV10 force constants by finite differences in our DFT code, 10 runs (126 to 148 atoms): 426 to 2,642 s each on 16 vCPUs (AMD EPYC, Intel Xeon).", "r²SCAN+rVV10 force constants by finite differences in our DFT code, 4 runs (8 to 22 atoms): 73 to 457 s each on 8 vCPUs (AMD EPYC, Intel Xeon).", "HSE06-D3(BJ) single points on 4 structures in our DFT code, with a search for lower electronic states (148 atoms): 4,280 s on 16 vCPUs (Intel Xeon).", "ωB97M-V single points on 4 structures in our DFT code, with a search for lower electronic states (148 atoms): 15,739 s on 16 vCPUs (Intel Xeon).", "search for the lowest product with the learned potential PET-MAD and D3(BJ) (148 atoms): 364 s on 16 vCPUs (AMD EPYC).", "HSE06-D3(BJ) single point in our DFT code, with a search for lower electronic states (140 atoms): 24 s on one H100.", "ωB97M-V single point in our DFT code, with a search for lower electronic states (140 atoms): 6,297 s on 16 vCPUs (Intel Xeon)."]}